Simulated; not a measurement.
{"formula": "Sr5Si4", "space_group": "C2/m", "property": "Bader charges", "method": {"name": "r²SCAN, with Bader's analysis of the density", "program": "our DFT code", "known_error": "In our tests on over 100 crystals, our DFT code's and VASP's mean charges of an element differed by 0.01 e in the median, and by about 0.3 e at most, in perchlorates, where our DFT code's match a calculation with all the electrons."}, "notes": ["Sites are numbered by element in the order of the structure's list, and are given only where an element's atoms differ by 0.05 e or more.", "A Bader charge is not an oxidation state: in a salt it's usually smaller, and in an alloy it also counts how the atoms share the space.", "Our own script averages the atoms' charges, and gives any maximum of the density on a bond between two like atoms of a non-metal or metalloid to those atoms.", "Electrons between the atoms, as in an electride, count as an atom's unless the density has a maximum there."], "structure": {"cell": {"a": 11.3, "b": 4.848, "c": 10.438, "beta": 111.82}, "sites": [["Sr", "2a", 0, 0, 0], ["Sr", "4i", 0.1045, 0, 0.399], ["Sr", "4i", 0.2411, 0, 0.8213], ["Si", "4i", 0.4017, 0, 0.3921], ["Si", "4i", 0.4531, 0, 0.1816]], "relaxed_in": "r²SCAN", "starting_structure": "a calculated one from the Alexandria database"}, "values": {"mean_charges_e": {"Sr": 1.27, "Si": -1.58}, "charges_of_unlike_sites_e": {"Sr1": 1.21, "Sr2": 1.29, "Sr3": 1.27, "Si1": -1.31, "Si2": -1.85}, "mean_basin_volumes_Å3": {"Sr": 22.3, "Si": 38.5}}, "ground_state": {"method": "r²SCAN", "program": "our DFT code", "energy_above_hull_meV_per_atom": 33, "magnetic_order": "none"}, "run_times": {"this_property": ["Our DFT code, r²SCAN single point with Bader charges (9 atoms, 320 k-points): 9 s on 16 vCPUs (AMD EPYC)."]}}